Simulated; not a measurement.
{"material": "amorphous Si₅₉Al₄₁ oxynitride with 49% N", "nominal_atomic_percent": {"Al": 16.79, "N": 28.93, "O": 30.11, "Si": 24.16}, "how_its_cells_were_made": "The learned potential PET-MAD-S 1.6 cooled 6 melts of about 100 atoms (starting temperature 3700 to 4100 K) at 82 to 91 K/ps, with its pressure corrected to DFT's, to 45% of their starting temperature, and then to 300 K in a few ps. VASP, in r²SCAN+rVV10 without spin, then relaxed each glass's atoms and volume at 0 K. Springs kept the hot anions from pairing. So fast a quench leaves more disorder than a real glass has, and the composition may really crystallise or unmix.", "cell": "Number 3 of 6. One cell's values scatter about the glass's.", "atoms_in_the_cell": {"Al": 16, "N": 28, "O": 30, "Si": 24}, "structure": {"method": "A learned potential's quench, last relaxed in r²SCAN+rVV10 by our DFT code.", "cubic_cell_side_angstrom": 10.391, "positions_angstrom": {"Al": [[7.43, 4.73, 2.01], [0.83, 5.75, 5.8], [1.2, 1.97, 1.81], [1.88, 8.46, 6.63], [10.18, 0.33, 7.23], [5.39, 4.44, 4.29], [5.13, 5.75, 1.43], [8.99, 2.85, 10.09], [6.82, 1.51, 8.03], [3.74, 6.3, 7.03], [9.27, 8.67, 5.4], [2.71, 4.27, 2.5], [10.14, 7.71, 0.4], [4.75, 3.09, 1.32], [8.14, 5.88, 6.97], [3.85, 8.53, 1.16]], "N": [[2.7, 3.32, 8.84], [3.13, 2.27, 1.93], [2.55, 8.53, 8.34], [7.93, 7.42, 5.93], [1.47, 4.09, 5.6], [10.38, 9.45, 0.92], [3.64, 3.5, 4.06], [3.72, 4.67, 0.79], [0.5, 6.77, 9.34], [5.28, 2.49, 7.97], [6.41, 9.92, 1.56], [1.53, 8.72, 3.07], [0.63, 1.77, 10.39], [0.21, 6.54, 1.97], [9.2, 8.64, 3.49], [0.07, 0.9, 3.04], [5.86, 8.94, 4.62], [8.72, 5.42, 3.14], [0.45, 2.11, 7.5], [5.26, 1.06, 3.82], [3.12, 9.11, 5.44], [8.38, 5.99, 8.81], [4.4, 9.47, 10.13], [4.22, 4.67, 6.4], [9.91, 5.01, 6.96], [2.37, 7.59, 0.7], [5.73, 4.28, 2.46], [8.63, 1.3, 0.68]], "O": [[3.99, 9.47, 2.74], [6.74, 0.2, 9.53], [6.81, 4.82, 6.92], [6.5, 7.91, 9.54], [0.25, 8.98, 6.61], [6.73, 5.63, 0.58], [8.06, 2.56, 8.67], [2.55, 0.82, 4.02], [5.09, 4.86, 8.89], [7.84, 1.38, 3.85], [0.02, 6.83, 4.75], [3.04, 0.79, 8.55], [8.48, 7.45, 0.69], [6.9, 0.98, 6.33], [8.91, 4.08, 1.07], [5.05, 7.44, 6.44], [4.85, 9.79, 7.41], [3.04, 6.07, 8.79], [6.05, 2.19, 0.69], [5.94, 6.11, 4.38], [0.89, 3.84, 2.24], [3.18, 2.16, 6.35], [2.63, 5.99, 3.01], [9.39, 0.22, 5.57], [2.15, 6.73, 6.39], [5.06, 7.43, 1.63], [9.65, 2.74, 5.11], [0.04, 4.03, 9.39], [6.28, 3.2, 5.08], [9.7, 10.28, 8.83]], "Si": [[1.08, 2.7, 9.01], [4.71, 9.05, 5.96], [3.59, 4.64, 9.51], [5.61, 9.88, 3.14], [9.9, 0.38, 10.36], [3.06, 3.63, 5.66], [0.13, 3.36, 6.35], [7.03, 0.94, 0.71], [9.5, 6.95, 3.39], [5.51, 4.11, 7.46], [7.53, 6.73, 10.03], [6.04, 9.26, 10.3], [9.39, 1.33, 4.32], [6.41, 7.37, 5.21], [3.65, 2.14, 7.92], [2.72, 9.6, 3.88], [9.97, 5.5, 8.67], [9.98, 4.88, 2.09], [10.39, 9.59, 2.63], [6.57, 1.66, 4.89], [3.72, 1.84, 3.51], [3.72, 9.71, 8.64], [1.8, 7.16, 2.26], [2.09, 7.31, 9.44]]}}, "density": {"method": "The volume that VASP's r²SCAN+rVV10 gave after the learned potential's quench.", "known_error": "It was 4% from the measured density (root mean square) in 45 oxide glasses and dense films.", "g_per_cm3": 2.93}, "thermal_conductivity": {"method": "Calculated by the harmonic theory of Allen and Feldman, in r²SCAN+rVV10 without spin, by our plane-wave PAW DFT code. That relaxed the cell's atoms again at its volume, to 0.003 eV/Å, and found its force constants by perturbation theory, at 500 eV and Γ. They were interpolated to 4×4×4 wavevectors, with the long-ranged forces of the Born charges. A mode's diffusivity sums its couplings to the others by the heat flux, and we gave that sum's delta function a Gaussian's standard deviation of 1.7 meV, which is four spacings of the lower half of the modes. The modes have Bose–Einstein statistics, and the structure is frozen at every temperature. Anharmonicity, the long free paths of sound waves, any electrons' heat and a film's interfaces are left out.", "known_error": "It usually reads low, and it failed its check on films. For about 55 bulk oxide glasses at room temperature, it gave a median 0.8 of the measured value, and 0.65 to 1.1 for eight in ten. About a quarter of those were measured as diffusivities, which we multiplied by our own heat capacities. For 19 oxide and nitride films the median was 0.8 too, but that range was 0.5 to 1.6, and it predicted the changes between one laboratory's films no better than assuming none. In–Zn and In–Ga–Zn oxides read 0.45 to 0.75, and no oxide of Hf or Zr could be checked. Other temperatures are nearly unchecked, and the cold values can be much lower still, as Si₃N₄'s was at 100 K.", "cautions": ["Some of these results are doubtful; see the notes after them."], "at_300_k_w_per_m_k": 1.29, "along_x_y_and_z_at_300_k_w_per_m_k": [1.25, 1.4, 1.22], "by_temperature_w_per_m_k": {"100 K": 0.51, "150 K": 0.798, "200 K": 1.01, "250 K": 1.17, "300 K": 1.29, "400 K": 1.45, "500 K": 1.55, "600 K": 1.61}, "notes_on_the_results": {"cautions": ["In this cell, halving or doubling the Gaussian changes the value at 100 K by 11%."]}}, "dielectric_response": {"method": "Perturbation theory in r²SCAN+rVV10 by our DFT code, on a shifted 2×2×2 mesh, with the ions' part from the harmonic modes at Γ. One soft mode can dominate that part in a cell.", "known_error": "These weren't themselves checked against measurements. In 356 oxide cells both constants were a median 2% above those of a method in VASP, whose static constant erred by about 25% against measured oxides. That one was 1.6 to 1.8 times too high for five of nine films with much La or Zr, and only 0.4 to 0.6 of the four highest measured constants, those of Nb₂O₅, SrTa₂O₆, LaLuO₃ and a bismuth borate.", "electronic_dielectric_constant": 3.27, "static_dielectric_constant": 7.62, "mean_born_charges_e": {"Al": 2.78, "N": -2.25, "O": -1.93, "Si": 3.18}}, "run_times": ["r²SCAN+rVV10 relaxation, perturbation theory with a field and Allen–Feldman sums in our DFT code (98 atoms): 366 s on 16 vCPUs (AMD EPYC)."]}